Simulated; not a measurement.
{"title": "Diffusion of Zn through Pd₂Si, by Pd vacancies", "series": ["Guests in Pd₂Si, on the Pd site", "Zn in silicides, on a metal's site"], "method": "Plane-wave PAW DFT in our DFT code, in a neutral periodic cell of the ideal crystal, of fixed size, at 0 K, with no zero-point energy or spin–orbit coupling. The learned potential PET-OMat-S 1.0 proposed starting structures, and gives none of the values. r²SCAN relaxed them with quicker settings: a 2×2×2 k-mesh, a smearing of 0.2 eV, coarser grids, larger cores for a host's late metals, and plane waves that fade out around 390 eV. r²SCAN's energies are single points at those structures, on a 6×6×5 mesh (interpolated from a coarser one) with that cutoff at 390 eV and a search for lower electronic and magnetic states, and are extrapolated from a smearing of 0.1 eV to none. PBEsol, RPBE and optB86b-vdW gave single points on the coarse mesh, with spin only where r²SCAN has moments and with those structures stretched to each one's own lattice, and take r²SCAN's correction for the mesh.", "search": "The potential found 23 forms and tried 94 paths between them. r²SCAN then made 18 relaxations, screened the saddles that could matter by single points, and made 7 climbing-image elastic bands, from bent starts. No saddle's vibrations were calculated. The search allows one vacancy, within 5.1 Å of the guest, and at most one host atom on a wrong site, so it leaves out clusters of vacancies. This is diffusion through the perfect lattice, while in a real film grain boundaries are often much faster.", "definitions": "The migration barrier is the highest saddle of the lowest path found on which the guest can travel without end, over the defect's lowest form. The pair has to travel as a whole, so the vacancy must also get round the guest, or leave it and come back. A binding energy is positive where the two attract. The activation energies are the highest saddle over the lone guest on its site, with and without the cost of making the vacancy, and hold at low temperature while few guests are paired. But where a vacancy costs less than the binding energy, most guests on these sites are paired in equilibrium, so the one with equilibrium vacancies counts from the pair, and equals the migration barrier. Clusters aren't allowed for. A guest that prefers another sort of site has to pay that difference too. A removed host atom goes to a reservoir at either of two limits. Each is where the host meets that pure element (face-centred cubic Pd; diamond-cubic Si) or, if that comes first, where the other element's vacancies cost nothing. Each method has its own limits, which are named as in r²SCAN. These are outer bounds, which ignore antisites, the host's other compounds and any that the guest would form. A relaxation volume is by how much the defect would swell the crystal at a fixed shape (which the bulk modulus also assumes), and directions are on the conventional cell's three axes.", "known_errors": "Against measurements, the main method's activation energies with equilibrium vacancies, taken at a pure element's chemical potential or midway between the two and not at these records' narrower limits, were 51% off on average (2.25 eV, and at worst 101% too high, for Mo in MoSi₂) for 10 cases in TiC, ZrC, NbC, NiAl, MoSi₂, TiSi₂, CoSi₂ and TiN, and 9 were too high. That misses our mark for the values. The other functionals erred alike. The cell's size and the search's limits explain a part. The rest, which wasn't tested, is probably that real samples are off stoichiometry, and diffuse by clusters of defects or along boundaries. So diffusion in a real film may be many decades faster. The barrier wasn't checked apart from the other terms. In tests, a final mesh 1.6 times as dense moved 9 barriers by 0.01 eV on average (0.4% of their size, and 0.03 eV at most), and 21 vacancies' formation energies by 0.03 eV on average (1.4% of their size, and 0.13 eV at most). Cells of twice the size moved 14 barriers by 0.09 eV on average (3.0% of their size, and 0.39 eV at most), and 12 vacancies' formation energies by 0.07 eV on average (2.3% of their size, and 0.29 eV at most). VASP in our DFT code's place moved 7 barriers by 0.01 eV on average (0.3% of their size, and 0.02 eV at most), and 4 vacancies' formation energies by 0.01 eV on average (0.3% of their size, and 0.02 eV at most). The search can miss a lower path or form. Of 53 routes that a test searched again, twice as hard and with other potentials, 4 ended with a saddle or a resting form over 0.1 eV lower, and 2 with one that much higher, by up to 23% of the barrier. Binding energies are less sure in proportion. The denser mesh moved 7 of them by 0.03 eV on average (9% of their size, and 0.06 eV at most), and the larger cells moved 10 by 0.04 eV (10%, and 0.14 eV at most).", "host": {"name": "Pd₂Si", "structure": "Fe₂P type", "space_group": "P-62m (189)", "r²SCAN lattice constants, Å": [6.468, 6.468, 3.505], "r²SCAN bulk modulus, GPa": 194, "supercell": "108 sites, at least 11.2 Å from their images", "formation energy, eV per atom": {"r²SCAN": -0.69, "PBEsol": -0.76, "RPBE": -0.66, "optB86b-vdW": -0.67}, "r²SCAN mean Bader charges, e": {"Pd": -0.39, "Si": 0.78}, "r²SCAN chemical potentials, in eV from the pure elements'": {"Pd-rich": {"Pd": 0.0, "Si": -2.08}, "Si-rich": {"Pd": -1.04, "Si": 0.0}}}, "values": {"migration barrier, eV": {"r²SCAN": 1.06, "PBEsol": 1.26, "RPBE": 0.96, "optB86b-vdW": 1.17}, "vacancy's formation energy, eV": {"against pure Pd": {"r²SCAN": 1.58, "PBEsol": 1.71, "RPBE": 1.44, "optB86b-vdW": 1.64}, "Pd-rich": {"r²SCAN": 1.58, "PBEsol": 1.71, "RPBE": 1.44, "optB86b-vdW": 1.64}, "Si-rich": {"r²SCAN": 0.54, "PBEsol": 0.57, "RPBE": 0.45}}, "activation energy with equilibrium vacancies, eV": {"Pd-rich": {"r²SCAN": 2.58, "PBEsol": 2.88, "RPBE": 2.36, "optB86b-vdW": 2.68}, "Si-rich": {"r²SCAN": 1.54, "PBEsol": 1.74, "RPBE": 1.37, "optB86b-vdW": 1.67}}, "binding energy of the lowest pair, eV": {"r²SCAN": 0.05, "PBEsol": 0.08, "RPBE": 0.05, "optB86b-vdW": 0.12}, "activation energy at a fixed concentration of vacancies, eV": {"r²SCAN": 1.01, "PBEsol": 1.17, "RPBE": 0.92, "optB86b-vdW": 1.05}, "the path's highest hop that moves the guest": {"in which": "the guest moves 3.33 Å", "its top over the lowest pair, eV": {"r²SCAN": 0.2, "PBEsol": 0.36, "RPBE": 0.18, "optB86b-vdW": 0.34}}, "directions": "That barrier is for travel within the (0 0 1) plane or any equivalent. A vacancy that goes further than 5.1 Å from the guest wasn't tried, and might open more directions at that barrier.", "migration barrier in all three dimensions (an upper bound), eV": {"r²SCAN": 1.27, "PBEsol": 1.45, "RPBE": 1.2, "optB86b-vdW": 1.36}}, "rates": {"about": "Each is log₁₀ of a rate in s⁻¹, as ν exp(−E/kT) with that functional's energy. ν is 2.9 THz, the frequency in a sine-shaped well of the limiting hop's r²SCAN height, length and mass. That leaves out the entropy and the number of equivalent hops, which can add two or more decades, and an error of 0.1 eV is 0.75 decades at 400 °C.", "one pair's passages over the highest saddle": {"100 °C": {"r²SCAN": -1.9, "PBEsol": -4.5, "RPBE": -0.6, "optB86b-vdW": -3.4}, "400 °C": {"r²SCAN": 4.5, "PBEsol": 3.1, "RPBE": 5.2, "optB86b-vdW": 3.7}, "800 °C": {"r²SCAN": 7.5, "PBEsol": 6.6, "RPBE": 7.9, "optB86b-vdW": 6.9}}}, "the lowest form, in r²SCAN": {"form": "The guest is on a site of Pd, 0.16 Å from its centre. Empty site: Pd (3.4 Å from the guest).", "guest's nearest atoms' distances, Å": {"Pd": [2.65, 2.65, 2.71, 2.72, 2.81, 2.81, 3.17], "Si": [2.67, 2.72, 2.72, 2.86, 2.86]}, "guest's Bader charge, e": 0.53, "guest's Bader volume, Å³": 11.8, "guest's moment, μB": 0.0, "relaxation volume, Å³": -1.4, "atoms around the guest (x y z from it, Å)": "Pd 2.14 -0.13 1.56; Pd 2.14 -0.13 -1.56; Si -2.67 -0.12 0.00; Pd -1.65 1.31 -1.71; Si 0.70 1.78 -1.93; Si 0.70 1.78 1.93; Pd -1.65 1.31 1.71; Pd -1.62 -1.61 -1.63; Pd -1.62 -1.61 1.63; Si 0.74 -2.10 -1.80; Si 0.74 -2.10 1.80; Pd -0.42 3.15 0.00; Pd 0.04 -0.19 -3.47; Pd 0.04 -0.19 3.48"}, "the highest saddle, in r²SCAN": {"on a hop in which": "an atom of Pd moves 2.46 Å", "guest's nearest atoms' distances, Å": {"Pd": [2.48, 2.64, 2.72, 2.73, 2.75, 2.75, 3.2], "Si": [2.58, 2.69, 2.73, 2.8]}, "guest's Bader charge, e": 0.51, "guest's Bader volume, Å³": 11.5, "guest's moment, μB": 0.0, "relaxation volume, Å³": 1.3, "atoms around the guest (x y z from it, Å)": "Pd 1.94 -1.08 1.10; Si -2.58 -0.10 0.10; Pd -1.57 1.39 -1.60; Si 0.84 1.85 -1.77; Pd -1.58 1.39 1.73; Pd -1.57 -1.52 -1.63; Si 0.78 -2.00 -1.69; Pd -1.41 -1.52 1.81; Pd 2.26 -0.14 -1.57; Si 0.81 1.87 1.91; Pd 2.54 1.92 0.26; Pd -0.32 3.25 0.08; Pd 0.11 -0.07 -3.40"}, "path": {"about": "Energies here are r²SCAN's with the quicker settings, over form A, which is the lowest with the final ones. These hops can be repeated without end, and each round advances the guest by 3.23 Å along [1 1 0] on average.", "forms": {"A": {"energy, eV": 0.0, "form": "The guest is on a site of Pd, 0.16 Å from its centre. Empty site: Pd (3.4 Å from the guest)."}, "B": {"energy, eV": 0.3, "form": "The guest is on a site of Pd, 0.09 Å from its centre. Empty site: Pd (2.7 Å from the guest)."}, "C": {"energy, eV": 0.12, "form": "The guest is on a site of Pd, 0.05 Å from its centre. Empty site: Pd (3.4 Å from the guest)."}}, "hops": [{"from": "A", "to": "B", "in which": "an atom of Pd moves 2.46 Å", "top, eV": 1.13}, {"from": "B", "to": "A", "in which": "an atom of Pd moves 2.46 Å", "top, eV": 1.13}, {"from": "A", "to": "C", "in which": "an atom of Pd moves 3.2 Å", "top, eV": 0.72}, {"from": "C", "to": "A", "in which": "the guest moves 3.33 Å", "top, eV": 0.2}]}, "run_times": ["r²SCAN relaxation of the perfect supercell, in our DFT code (108 atoms): 83 s on 16 vCPUs (AMD EPYC).", "r²SCAN single points at the full cutoff, on the fine mesh with a search for lower electronic states, and on the coarse mesh, in our DFT code, 10 runs (107 to 108 atoms): 26 to 38 s each on one H100.", "single points in PBEsol, RPBE, optB86b-vdW, in our DFT code, 4 runs (107 to 108 atoms): 11 to 51 s each on one H100.", "relaxations of a reference crystal or molecule in each functional, in our DFT code, 8 runs (1 to 9 atoms): 5 to 43 s each on 8 vCPUs (AMD EPYC, Intel Xeon).", "a search for forms and paths with the learned potential PET-OMat-S 1.0, which only proposes structures (107 atoms): 844 s on 8 vCPUs (AMD EPYC).", "a stretch of the search for the lowest path, which is many r²SCAN relaxations and elastic bands, in our DFT code (107 atoms): 181 s on one H100.", "a search for single sites' forms with the learned potential PET-OMat-S 1.0, which only proposes structures, 2 runs (107 to 108 atoms): 141 to 696 s each on 4 vCPUs (AMD EPYC, Intel Xeon).", "r²SCAN relaxations of one site, in our DFT code, 2 runs (107 to 108 atoms): 215 to 579 s each on 8 vCPUs (Intel Xeon, Intel Xeon 6975P-C)."]}